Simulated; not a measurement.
{"material": "amorphous B₀.₉Ti₀.₁O₁.₅₅ on GaN", "family": "amorphous insulators on GaN and silicon carbide", "design": {"channel": "GaN", "host": "B", "guest": "Ti", "share": 0.1, "nitrogen": 0}, "what": "one cell of amorphous B₀.₉Ti₀.₁O₁.₅₅", "formula": "Ti5B46O79", "method": "Quenched from the melt with the learned potential PET-MAD, which also gave the vibrations, and relaxed with its cell in r²SCAN (our DFT code). The gap with vibrations is from one snapshot, so its difference from the gap at rest is noisy. A gap is at Γ. It passes over one filled level for every 20 anions, and up to as many empty ones that are spread over fewer than ten atoms. The optical permittivity is from r²SCAN in VASP.", "check_against_measurements": {"summary": "Barriers for holes were compared with 18 photoemission values from three groups, mostly of simple oxides on GaN. A change of insulator within one group's values was 0.63 eV off, against 1.03 eV for predicting no change, but among the metal oxides alone it was hardly better than predicting no change. Barriers for electrons failed the same check (1.6 eV off, no better than no change), and oxynitrides, the interface's own dipole and the other properties are unchecked.", "properties": {"barrier for holes": {"bar": "missed, with an error in a change of 0.63 eV, where 0.5 was allowed and predicting no change gives 1.03", "least_change_taken_as_resolved": "0.65 eV"}}, "failed": {"barrier for electrons": "an error in a change of 1.63 eV, against a bar of 0.50 and 1.60 for predicting no change"}}, "caveats": ["The hybrid's gaps of these glasses can miss those of real films by about 2 eV either way. Silica's is 9.9 eV against a measured 8.9 (Afanas'ev and Stesmans, 2000), and MgO's barriers on GaN are 2.3 eV for holes and 0.1 for electrons, against a measured 1.2 and 2.8 (Supardan and colleagues, 2019)."], "caution": "Some of these results are doubtful; see the notes after them.", "quench_ps": 14.7, "partly_crystallised": false, "density_g_cm3": 1.681, "optical_permittivity_zz": 2.164, "gap_ev": {"r2scan": 4.692, "hse06": 6.068, "dielectric_dependent_pbe0": 9.205, "dielectric_dependent_pbe0_with_vibrations": 8.64}, "cations": {"B": {"anions_around": 3.0, "median_bond_angstrom": 1.367}, "Ti": {"anions_around": 4.4, "median_bond_angstrom": 1.816}}, "largest_force_left_ev_angstrom": 0.052, "structure_from_learned_potential": {"lattice_angstrom": [[12.343, 0.0, 0.0], [0.0, 12.343, 0.0], [0.0, 0.0, 12.343]], "sites_fractional": [["B", 0.6174, 0.9968, 0.4643], ["B", 0.3189, 0.4053, 0.0445], ["B", 0.6203, 0.6012, 0.2059], ["O", 0.771, 0.3117, 0.1715], ["O", 0.5671, 0.3487, 0.6705], ["B", 0.1378, 0.1424, 0.9307], ["B", 0.0916, 0.6086, 0.487], ["B", 0.4175, 0.6369, 0.2086], ["O", 0.4762, 0.2518, 0.408], ["O", 0.6623, 0.9976, 0.5646], ["O", 0.1344, 0.5489, 0.5707], ["B", 0.4463, 0.043, 0.8002], ["O", 0.9045, 0.2559, 0.2954], ["O", 0.6307, 0.6131, 0.6137], ["O", 0.1177, 0.5828, 0.3826], ["O", 0.3977, 0.7077, 0.1249], ["O", 0.121, 0.9266, 0.9769], ["B", 0.472, 0.1443, 0.4333], ["B", 0.1797, 0.3194, 0.7283], ["O", 0.0288, 0.6978, 0.5027], ["B", 0.0175, 0.904, 0.2894], ["O", 0.4302, 0.4404, 0.7588], ["O", 0.5958, 0.7144, 0.8911], ["O", 0.1867, 0.4586, 0.252], ["O", 0.2206, 0.4293, 0.9994], ["B", 0.5506, 0.0385, 0.9639], ["O", 0.329, 0.5898, 0.2579], ["O", 0.9576, 0.8221, 0.0097], ["O", 0.2449, 0.0048, 0.1022], ["Ti", 0.7556, 0.6406, 0.6878], ["O", 0.3819, 0.9248, 0.3989], ["O", 0.5296, 0.3033, 0.8546], ["O", 0.069, 0.3976, 0.3898], ["B", 0.3898, 0.3167, 0.3856], ["O", 0.7734, 0.5451, 0.8009], ["O", 0.4538, 0.0419, 0.9119], ["B", 0.9382, 0.1924, 0.6121], ["O", 0.934, 0.1025, 0.6745], ["O", 0.1321, 0.189, 0.3175], ["B", 0.9545, 0.8863, 0.4676], ["B", 0.2146, 0.1109, 0.108], ["O", 0.7454, 0.0468, 0.0721], ["B", 0.2041, 0.9168, 0.0492], ["B", 0.2191, 0.4346, 0.8877], ["O", 0.7196, 0.7031, 0.0377], ["O", 0.6704, 0.957, 0.2196], ["O", 0.046, 0.139, 0.8707], ["B", 0.0839, 0.458, 0.6071], ["B", 0.548, 0.6149, 0.8808], ["B", 0.1264, 0.9616, 0.4377], ["O", 0.892, 0.8241, 0.5352], ["B", 0.3248, 0.0068, 0.4465], ["Ti", 0.9319, 0.063, 0.818], ["B", 0.9302, 0.7212, 0.5481], ["O", 0.3457, 0.4372, 0.1457], ["B", 0.4965, 0.3241, 0.9596], ["O", 0.5571, 0.0037, 0.0688], ["O", 0.6066, 0.5213, 0.8959], ["B", 0.6382, 0.2698, 0.6379], ["O", 0.0426, 0.94, 0.5073], ["O", 0.9737, 0.4559, 0.6019], ["O", 0.9848, 0.1944, 0.5108], ["O", 0.3165, 0.8379, 0.2413], ["Ti", 0.688, 0.3892, 0.0812], ["O", 0.858, 0.765, 0.1646], ["B", 0.2333, 0.2147, 0.2797], ["O", 0.6607, 0.1827, 0.7017], ["B", 0.8979, 0.3781, 0.5866], ["B", 0.5089, 0.3636, 0.764], ["O", 0.5693, 0.3104, 0.0409], ["B", 0.7421, 0.0781, 0.9653], ["B", 0.3996, 0.8791, 0.3003], ["O", 0.4414, 0.6086, 0.8546], ["O", 0.8936, 0.2875, 0.6512], ["O", 0.2558, 0.8192, 0.0599], ["O", 0.73, 0.3123, 0.358], ["O", 0.6433, 0.0721, 0.91], ["O", 0.6432, 0.5075, 0.153], ["O", 0.2207, 0.9972, 0.4801], ["O", 0.5018, 0.8749, 0.2571], ["B", 0.9407, 0.8226, 0.1186], ["O", 0.2971, 0.282, 0.3395], ["O", 0.1628, 0.359, 0.8315], ["O", 0.238, 0.1311, 0.883], ["O", 0.3947, 0.4246, 0.4128], ["O", 0.1435, 0.3708, 0.6391], ["Ti", 0.0217, 0.2586, 0.3823], ["B", 0.0207, 0.8904, 0.9478], ["O", 0.9329, 0.8849, 0.3584], ["O", 0.5834, 0.4818, 0.4674], ["B", 0.5635, 0.5625, 0.5461], ["B", 0.8025, 0.2941, 0.2761], ["B", 0.3241, 0.7896, 0.141], ["O", 0.3914, 0.3549, 0.9756], ["O", 0.7294, 0.849, 0.9128], ["O", 0.7567, 0.7758, 0.7383], ["B", 0.7626, 0.7171, 0.1402], ["B", 0.7571, 0.8626, 0.8056], ["O", 0.7003, 0.6773, 0.2231], ["O", 0.366, 0.0954, 0.7466], ["O", 0.5184, 0.6166, 0.2461], ["O", 0.1134, 0.9455, 0.3278], ["O", 0.8701, 0.6451, 0.6], ["O", 0.6302, 0.9095, 0.3987], ["O", 0.7625, 0.4337, 0.9595], ["O", 0.1383, 0.1556, 0.0411], ["O", 0.6807, 0.2739, 0.537], ["B", 0.1261, 0.4801, 0.3422], ["B", 0.2771, 0.1511, 0.7827], ["O", 0.8306, 0.1143, 0.9145], ["O", 0.5645, 0.0865, 0.4249], ["B", 0.4691, 0.485, 0.4641], ["O", 0.2678, 0.1736, 0.1837], ["O", 0.8282, 0.3935, 0.5016], ["B", 0.2848, 0.4965, 0.2196], ["O", 0.5237, 0.9914, 0.7401], ["B", 0.7179, 0.5009, 0.8852], ["B", 0.3833, 0.5211, 0.8179], ["B", 0.6826, 0.7541, 0.948], ["B", 0.5988, 0.9135, 0.2922], ["O", 0.9778, 0.9266, 0.8528], ["O", 0.3742, 0.1034, 0.4665], ["O", 0.4506, 0.5708, 0.5363], ["O", 0.235, 0.2254, 0.7123], ["O", 0.0116, 0.8805, 0.1818], ["B", 0.656, 0.0023, 0.1206], ["O", 0.7767, 0.9642, 0.7651], ["B", 0.7434, 0.3287, 0.4665], ["O", 0.2748, 0.5174, 0.838], ["Ti", 0.6579, 0.038, 0.7042]]}, "structure_after_r2scan": {"lattice_angstrom": [[12.126, -0.393, -0.348], [-0.393, 13.41, -0.125], [-0.348, -0.125, 12.173]], "sites_fractional": [["B", 0.6204, 0.0247, 0.4343], ["B", 0.3197, 0.4118, 0.055], ["B", 0.6053, 0.6346, 0.2119], ["O", 0.7825, 0.3715, 0.2014], ["O", 0.5596, 0.3386, 0.6812], ["B", 0.1458, 0.1311, 0.9356], ["B", 0.1053, 0.5824, 0.5086], ["B", 0.3955, 0.6414, 0.2172], ["O", 0.4858, 0.2522, 0.3652], ["O", 0.6456, 0.0337, 0.5439], ["O", 0.1412, 0.5263, 0.5947], ["B", 0.4225, 0.0325, 0.7719], ["O", 0.8939, 0.2633, 0.3012], ["O", 0.6628, 0.5971, 0.6126], ["O", 0.1233, 0.5533, 0.4032], ["O", 0.3655, 0.7069, 0.1371], ["O", 0.1149, 0.9244, 0.9741], ["B", 0.4908, 0.1561, 0.3988], ["B", 0.1781, 0.3013, 0.7339], ["O", 0.0583, 0.6712, 0.5213], ["B", 0.03, 0.8981, 0.295], ["O", 0.4259, 0.4278, 0.7598], ["O", 0.582, 0.7133, 0.8613], ["O", 0.1874, 0.4417, 0.27], ["O", 0.2197, 0.427, 0.0036], ["B", 0.5367, 0.0223, 0.9372], ["O", 0.3125, 0.5849, 0.2632], ["O", 0.9366, 0.8424, 0.0064], ["O", 0.2501, 0.993, 0.1083], ["Ti", 0.7775, 0.6531, 0.7009], ["O", 0.3994, 0.9505, 0.387], ["O", 0.5354, 0.3245, 0.8741], ["O", 0.0747, 0.3798, 0.4079], ["B", 0.3964, 0.3085, 0.3713], ["O", 0.7802, 0.5873, 0.8305], ["O", 0.4357, 0.0185, 0.884], ["B", 0.9441, 0.1825, 0.6078], ["O", 0.9357, 0.0965, 0.6653], ["O", 0.1193, 0.1881, 0.3041], ["B", 0.9962, 0.8562, 0.4788], ["B", 0.224, 0.0902, 0.1201], ["O", 0.7432, 0.041, 0.0457], ["B", 0.1991, 0.9126, 0.0515], ["B", 0.2186, 0.4173, 0.8903], ["O", 0.6904, 0.7367, 0.0279], ["O", 0.6746, 0.953, 0.1929], ["O", 0.0461, 0.1322, 0.8784], ["B", 0.0897, 0.4399, 0.6271], ["B", 0.54, 0.6164, 0.8639], ["B", 0.1525, 0.9615, 0.4428], ["O", 0.94, 0.7983, 0.5507], ["B", 0.3491, 0.0248, 0.4393], ["Ti", 0.93, 0.0631, 0.8103], ["B", 0.9693, 0.7039, 0.5722], ["O", 0.3435, 0.4388, 0.1615], ["B", 0.5025, 0.3523, 0.9763], ["O", 0.5507, 0.9905, 0.0424], ["O", 0.6046, 0.5416, 0.9001], ["B", 0.6211, 0.2625, 0.6466], ["O", 0.0857, 0.9166, 0.5169], ["O", 0.9772, 0.4362, 0.6306], ["O", 0.9887, 0.187, 0.507], ["O", 0.3112, 0.8376, 0.2521], ["Ti", 0.6955, 0.4398, 0.11], ["O", 0.8398, 0.7912, 0.1617], ["B", 0.2288, 0.2021, 0.2849], ["O", 0.6373, 0.1805, 0.7075], ["B", 0.9006, 0.3594, 0.6058], ["B", 0.5069, 0.3628, 0.7738], ["O", 0.5785, 0.3577, 0.0626], ["B", 0.7324, 0.0718, 0.9394], ["B", 0.4021, 0.8918, 0.2953], ["O", 0.4322, 0.5949, 0.832], ["O", 0.9067, 0.2678, 0.6537], ["O", 0.2398, 0.8203, 0.0656], ["O", 0.7241, 0.3082, 0.3704], ["O", 0.6277, 0.0614, 0.8842], ["O", 0.6464, 0.5491, 0.174], ["O", 0.2476, 0.0116, 0.4802], ["O", 0.4987, 0.8865, 0.2422], ["B", 0.9278, 0.84, 0.1172], ["O", 0.2908, 0.2746, 0.3445], ["O", 0.1711, 0.3323, 0.8418], ["O", 0.2409, 0.1247, 0.8812], ["O", 0.4092, 0.4064, 0.4094], ["O", 0.1492, 0.359, 0.649], ["Ti", 0.0209, 0.2521, 0.3816], ["B", 0.0066, 0.9003, 0.9449], ["O", 0.9643, 0.8511, 0.3685], ["O", 0.6049, 0.4668, 0.4687], ["B", 0.5895, 0.5441, 0.546], ["B", 0.8002, 0.3151, 0.2924], ["B", 0.3064, 0.7889, 0.1506], ["O", 0.3943, 0.3714, 0.9874], ["O", 0.7019, 0.8571, 0.8866], ["O", 0.7615, 0.7835, 0.7243], ["B", 0.7365, 0.7521, 0.1329], ["B", 0.738, 0.8675, 0.7812], ["O", 0.6706, 0.7216, 0.2155], ["O", 0.3406, 0.0857, 0.7269], ["O", 0.5019, 0.6295, 0.2509], ["O", 0.1226, 0.9557, 0.332], ["O", 0.908, 0.645, 0.6391], ["O", 0.6401, 0.9394, 0.3791], ["O", 0.7657, 0.4856, 0.9891], ["O", 0.1543, 0.1357, 0.0479], ["O", 0.6591, 0.2674, 0.5434], ["B", 0.1301, 0.4591, 0.3614], ["B", 0.2638, 0.1405, 0.7746], ["O", 0.8174, 0.1109, 0.8857], ["O", 0.5786, 0.1028, 0.3759], ["B", 0.4885, 0.4654, 0.4631], ["O", 0.2742, 0.1433, 0.209], ["O", 0.8186, 0.3785, 0.5303], ["B", 0.2794, 0.4896, 0.2328], ["O", 0.4973, 0.9948, 0.7049], ["B", 0.7196, 0.5392, 0.9069], ["B", 0.3765, 0.5042, 0.8087], ["B", 0.6604, 0.7683, 0.9261], ["B", 0.6026, 0.9254, 0.2715], ["O", 0.9613, 0.9372, 0.8497], ["O", 0.4034, 0.1165, 0.4552], ["O", 0.474, 0.5461, 0.5346], ["O", 0.2177, 0.2109, 0.71], ["O", 0.0099, 0.8886, 0.1838], ["B", 0.655, 0.9944, 0.0939], ["O", 0.748, 0.9602, 0.7375], ["B", 0.731, 0.3197, 0.4818], ["O", 0.2681, 0.4929, 0.8328], ["Ti", 0.637, 0.0453, 0.6897]]}, "notes_on_the_results": {"known_limit": "Against 12 measured cases on GaN and SiC, ten of this method's conduction edges were within about 0.8 eV, as often high as low. MgO's was about 3 eV too low, and that of an oxide of Al and Ti 1.5 eV too high. So a change in the barrier for electrons between insulators was no better than predicting none. "}, "run_times": ["r²SCAN and HSE06 on the channel's crystal in our DFT code (4 atoms): 11 s on 16 vCPUs (Intel Xeon).", "melt, quench and vibrations of the glass with PET-MAD, 6 runs (130 atoms): 2,050 to 2,421 s each on 4 vCPUs (Intel Xeon).", "r²SCAN relaxation of the glass in our DFT code, 6 runs (130 atoms): 234 to 874 s each on 16 vCPUs (AMD EPYC).", "levels of the glass in our DFT code, once with HSE06 and twice with dielectric-dependent PBE0, 6 runs (130 atoms): 256 to 439 s each on 16 vCPUs (AMD EPYC).", "melt and quench of the insulator on the channel with PET-MAD, 10 runs (307 atoms): 1,335 to 2,073 s each on 16 vCPUs (AMD EPYC, Intel Xeon).", "r²SCAN relaxation of the stack in our DFT code, 10 runs (397 atoms): 421 to 1,012 s each on 16 vCPUs (AMD EPYC, Intel Xeon)."]}